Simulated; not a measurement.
{"formula": "Ca2(O2)F2", "space_group": "C2/m", "property": "Bader charges", "method": {"name": "r²SCAN, with Bader's analysis of the density", "program": "our DFT code", "known_error": "In our tests on over 100 crystals, our DFT code's and VASP's mean charges of an element differed by 0.01 e in the median, and by about 0.3 e at most, in perchlorates, where our DFT code's match a calculation with all the electrons."}, "notes": ["A Bader charge is not an oxidation state: in a salt it's usually smaller, and in an alloy it also counts how the atoms share the space.", "Our own script averages the atoms' charges, and gives any maximum of the density on a bond between two like atoms of a non-metal or metalloid to those atoms.", "The remaining notes are on the crystal's structure and ground state.", "The gap in r²SCAN is typically 20 to 30% too narrow, by our tests."], "caution": "The crystal's structure or ground state is in some doubt; see the notes after the results.", "values": {"mean_charges_e": {"Ca": 1.64, "O": -0.79, "F": -0.85}, "mean_basin_volumes_Å3": {"Ca": 11.5, "O": 12.2, "F": 14.9}}, "structure": {"cell": {"a": 5.994, "b": 4.197, "c": 6.156, "beta": 93.66}, "sites": [["Ca", "4i", 0.1999, 0, 0.759], ["O", "4g", 0, 0.3235, 0], ["F", "4i", 0.189, 0, 0.3758]], "relaxed_in": "r²SCAN", "starting_structure": "a calculated one from the Open Quantum Materials Database"}, "ground_state": {"method": "r²SCAN", "program": "our DFT code", "energy_above_hull_meV_per_atom": 27, "magnetic_order": "none"}, "notes_on_the_results": {"notes": ["The remaining notes are on the crystal's structure and ground state.", "Another structure of this formula, one from OQMD in space group C2/m too but with its atoms arranged differently, lies 22 meV per atom below the crystal."]}, "run_times": {"this_property": ["Our DFT code, r²SCAN single point with Bader charges (6 atoms, 486 k-points): 10 s on 4 vCPUs (AMD EPYC)."]}}